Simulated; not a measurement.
{"formula": "C22H18Br2N2O8", "space_group": "C2/m", "property": "band gap", "method": {"name": "HSE06, without phonons or spin–orbit coupling, but for the values that name the coupling", "program": "dft", "known_error": ""}, "notes": ["Coordinates of k are in the reciprocal axes of the conventional cell."], "values": {"band_gap_eV": 3.32, "gap_type": "direct", "valence_top_at": "zone-boundary point k = (0.5, 0.5, 0)", "conduction_bottom_at": "zone-boundary point k = (0.5, 0.5, 0)", "least_direct_gap_eV": 3.32, "band_gap_with_spin_orbit_eV": 3.31}, "structure": {"cell": {"a": 29.903, "b": 9.319, "c": 3.782, "beta": 91.31}, "sites": [["C", "4g", 0, 0.1453, 0], ["C", "4i", 0.2718, 0, 0.7893], ["C", "4i", 0.3567, 0, 0.0785], ["C", "8j", 0.036, 0.0758, 0.1655], ["C", "8j", 0.0702, 0.1768, 0.3318], ["C", "8j", 0.1641, 0.3701, 0.9952], ["C", "8j", 0.2071, 0.37, 0.1428], ["H", "4g", 0, 0.2611, 0], ["H", "4i", 0.104, 0, 0.5138], ["H", "4i", 0.4249, 0, 0.0357], ["H", "8j", 0.0912, 0.4105, 0.6087], ["H", "8j", 0.1475, 0.2696, 0.9338], ["H", "8j", 0.2235, 0.2692, 0.204], ["O", "8j", 0.0643, 0.308, 0.2952], ["O", "8j", 0.1037, 0.1271, 0.5097], ["N", "4i", 0.4018, 0, 0.231], ["Br", "4i", 0.212, 0, 0.6088]], "relaxed_in": "r²SCAN+rVV10", "starting_structure": "a measured one from the Crystallography Open Database"}, "ground_state": {"method": "r²SCAN+rVV10", "program": "dft", "energy_above_hull_meV_per_atom": 214, "band_gap_eV": 2.55, "magnetic_order": "none"}, "notes_on_the_results": {"notes": ["The gap with spin–orbit coupling is HSE06's, less the 0.01 eV that the coupling takes from the gap in r²SCAN on this structure."]}, "run_times": {"this_property": ["HSE06 single point with band energies (52 atoms, 18 k-points, bands at 4 k-points): 36 s on 16 vCPUs (Intel Xeon).", "r²SCAN single point, 2 runs (52 atoms): 7 s (18 k-points) and 9 s (72 k-points) on 16 vCPUs.", "r²SCAN single point with band energies, 3 runs (52 atoms, 18 k-points): from 7 s (bands at 15 k-points) to 13 s (bands at 44 k-points) on 16 vCPUs (AMD EPYC), summing to 29 s.", "r²SCAN+SOC single point with band energies (52 atoms, 18 k-points, with a search for the band edges over many further k-points): 28 s on 16 vCPUs (AMD EPYC).", "Together these used 29 vCPU-minutes.", "Of these, the runs added for a study of the band edges with spin–orbit coupling (methods run: r²SCAN, r²SCAN+SOC) used 19 vCPU-minutes.", "A calculation may also rest on runs that weren't added for it."]}}